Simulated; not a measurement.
{"formula": "InSbTe3", "space_group": "P2_1/m", "property": "Bader charges", "method": {"name": "r²SCAN+rVV10, with Bader's analysis of the density", "program": "our DFT code", "known_error": "In our tests on over 100 crystals, our DFT code's and VASP's mean charges of an element differed by 0.01 e in the median, and by about 0.3 e at most, in perchlorates, where our DFT code's match a calculation with all the electrons."}, "notes": ["Sites are numbered by element in the order of the structure's list, and are given only where an element's atoms differ by 0.05 e or more.", "A Bader charge is not an oxidation state: in a salt it's usually smaller, and in an alloy it also counts how the atoms share the space.", "Our own script averages the atoms' charges, and gives any maximum of the density on a bond between two like atoms of a non-metal or metalloid to those atoms.", "Electrons between the atoms, as in an electride, count as an atom's unless the density has a maximum there.", "The values leave out spin–orbit coupling."], "caution": "The crystal's structure or ground state is in some doubt; see the notes after the results.", "structure": {"cell": {"a": 7.307, "b": 4.265, "c": 10.374, "beta": 89.34}, "sites": [["In", "2e", 0.0833, 0.25, 0.1871], ["Sb", "2e", 0.4122, 0.25, 0.8083], ["Te", "2e", 0.0808, 0.25, 0.6554], ["Te", "2e", 0.4186, 0.25, 0.3479], ["Te", "2e", 0.7631, 0.25, -0.0044]], "relaxed_in": "r²SCAN+rVV10", "starting_structure": "a calculated one from the Alexandria database"}, "values": {"mean_charges_e": {"In": 0.87, "Sb": 0.61, "Te": -0.49}, "charges_of_unlike_sites_e": {"Te1": -0.47, "Te2": -0.39, "Te3": -0.62}, "mean_basin_volumes_Å3": {"In": 20.3, "Sb": 25.4, "Te": 38.7}}, "ground_state": {"method": "r²SCAN+rVV10", "program": "our DFT code", "energy_above_hull_meV_per_atom": 13, "magnetic_order": "none"}, "notes_on_the_results": {"notes": ["The remaining notes are on the crystal's structure and ground state.", "The crystal's relaxation moved far from the starting structure.", "The ground state's bands, in r²SCAN+rVV10, touch or overlap only slightly, and that functional can close a real gap."]}, "run_times": {"this_property": ["Our DFT code, r²SCAN+rVV10 single point with Bader charges (10 atoms, 280 k-points): 20 s on 16 vCPUs (AMD EPYC)."]}}